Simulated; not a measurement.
{"material": "Si₀.₆₈₇₅Ge₀.₂₁₈₇₅Sn₀.₀₉₃₇₅/Si₀.₄₀₆₂₅Ge₀.₅₉₃₇₅ on Si₀.₅Ge₀.₅(110)", "family": "junctions of silicon, germanium and tin", "design": {"substrate": "Si0.5Ge0.5", "face": "110", "first": "Si0.6875Ge0.21875Sn0.09375", "second": "Si0.40625Ge0.59375"}, "junction": "Si₀.₆₈₇₅Ge₀.₂₁₈₇₅Sn₀.₀₉₃₇₅/Si₀.₄₀₆₂₅Ge₀.₅₉₃₇₅ on Si₀.₅Ge₀.₅(110)", "substrate": "Si0.5Ge0.5", "face": "110", "method": "VASP. Each layer is strained to the substrate's lattice and relaxed in r²SCAN+rVV10. Its band edges are HSE06's, plus the shift that spin–orbit coupling gives the valence edge in r²SCAN. A superlattice of the two, relaxed in r²SCAN, lines them up. An alloy's conduction edge is the centre of its lowest unfolded valley. Its valence edge comes from the centre of its cell's three top levels, split again by the standard three-band formula, with its parents' calculated splitting under this strain and the cell's own strength of spin–orbit coupling.", "check_against_measurements": {"summary": "Against 19 measured junctions on (001), the barrier for holes missed by 0.10 eV on average, which passed narrowly. Most were measured by only one laboratory each, 17 have pure silicon as one side, and only three differ in tin, by up to 10%. The four barriers for electrons all join silicon to alloys with at most 35% germanium, so those in germanium-rich or tin alloys are unchecked, as are junctions of germanium with its tin alloys, the (110) face and the gaps.", "properties": {"barrier for holes": {"bar": "met", "least_change_taken_as_resolved": "0.2 eV"}, "barrier for electrons": {"bar": "missed, with only four measured junctions against the six needed, though those were 0.05 eV off on average", "least_change_taken_as_resolved": "0.2 eV"}}}, "limits": "The atoms are at rest and the interfaces abrupt. Each layer is taken as coherent and uniform, whether or not it could be grown so. This method's gaps are mostly too small, by up to about 0.3 eV in cubic III–V compounds, 0.5 in cubic II–VI ones and 0.9 in ZnO, so it can close a narrow gap that is really open. Against the centre of the top levels in cells of 256 atoms, in r²SCAN without spin–orbit coupling, an alloy's valence edge was mostly within 0.04 eV, but up to 0.12 too low in alloys of very unlike anions, whose highest, partly localised level lay up to 0.18 above it. The small cell also mixes the valleys, so the conduction edge can lie 0.3 eV above the cell's lowest level, and is then uncertain by about 0.1.", "definition": "A barrier is the step in energy that a carrier meets in passing from the first layer into the second, as the mean of the superlattice's two interfaces. For electrons it is the second layer's conduction edge less the first's, and for holes the first layer's valence edge less the second's.", "barriers_eV": {"HSE06": {"electrons": 0.186, "holes": -0.037}, "HSE06 with spin–orbit coupling": {"electrons": 0.186, "holes": -0.043}}, "alignment_as_calculated": "of type II, with electrons in the first layer and holes in the second, whose edges lie 0.74 eV apart, though its smaller barrier is near enough to zero for the method's error to change the type", "first_layer": {"material": "Si0.6875Ge0.21875Sn0.09375", "cell": "one special quasirandom structure of 32 atoms", "unstrained_a_by_Vegards_law_A": 5.583, "mean_strain_in_plane_percent": -0.75, "strain_along_growth_axis_percent": 0.21, "mean_tensile_stress_in_plane_GPa": -1.3, "mean_bond_lengths_A": {"Ge–Ge": 2.454, "Ge–Sn": 2.565, "Si–Ge": 2.397, "Si–Si": 2.361, "Si–Sn": 2.528}, "band_gap_eV": {"HSE06": 0.839, "HSE06 with spin–orbit coupling": 0.782}, "HSE06_valleys_above_conduction_edge_eV": {"Δ": [0.1, 0.1, 0.0], "X": [0.16, 0.19, 0.07], "L": [0.77, 0.69, 0.64, 0.66], "Γ": [1.76]}, "splitting_of_top_two_valence_bands_from_its_parents_under_this_strain_eV": 0.058, "small_cells_own_highest_level_above_the_valence_edge_eV": 0.008, "structure_before_relaxing": {"cell_A": [[7.836, 0.0, 0.0], [0.0, 11.082, 0.0], [0.0, 0.0, 7.931]], "symbols": ["Si", "Si", "Ge", "Si", "Si", "Ge", "Si", "Ge", "Si", "Si", "Si", "Si", "Si", "Ge", "Si", "Si", "Si", "Si", "Si", "Si", "Si", "Ge", "Sn", "Si", "Sn", "Si", "Si", "Si", "Ge", "Ge", "Si", "Sn"], "positions_A": [[0.0, 0.0, 0.991], [0.0, 1.385, 2.974], [1.959, 2.77, 2.974], [1.959, 4.156, 0.991], [0.0, 0.0, 4.957], [0.0, 1.385, 6.94], [1.959, 2.77, 6.94], [1.959, 4.156, 4.957], [0.0, 5.541, 0.991], [0.0, 6.926, 2.974], [1.959, 8.312, 2.974], [1.959, 9.697, 0.991], [0.0, 5.541, 4.957], [0.0, 6.926, 6.94], [1.959, 8.312, 6.94], [1.959, 9.697, 4.957], [3.918, 0.0, 0.991], [3.918, 1.385, 2.974], [5.877, 2.77, 2.974], [5.877, 4.156, 0.991], [3.918, 0.0, 4.957], [3.918, 1.385, 6.94], [5.877, 2.77, 6.94], [5.877, 4.156, 4.957], [3.918, 5.541, 0.991], [3.918, 6.926, 2.974], [5.877, 8.312, 2.974], [5.877, 9.697, 0.991], [3.918, 5.541, 4.957], [3.918, 6.926, 6.94], [5.877, 8.312, 6.94], [5.877, 9.697, 4.957]]}, "structure_after_relaxing": {"cell_A": [[7.836, 0.0, 0.0], [0.0, 11.082, 0.0], [0.0, 0.0, 7.912]], "symbols": ["Si", "Si", "Ge", "Si", "Si", "Ge", "Si", "Ge", "Si", "Si", "Si", "Si", "Si", "Ge", "Si", "Si", "Si", "Si", "Si", "Si", "Si", "Ge", "Sn", "Si", "Sn", "Si", "Si", "Si", "Ge", "Ge", "Si", "Sn"], "positions_A": [[0.012, -0.055, 1.036], [-0.005, 1.351, 2.965], [1.936, 2.735, 2.933], [1.839, 4.067, 0.971], [0.131, 0.051, 4.903], [0.119, 1.268, 6.935], [1.927, 2.774, 6.947], [1.929, 4.154, 4.951], [0.038, 5.532, 1.036], [0.041, 6.928, 2.947], [1.94, 8.345, 2.978], [1.955, 9.676, 1.021], [-0.009, 5.585, 4.899], [0.011, 6.905, 6.946], [1.937, 8.388, 6.912], [1.942, 9.698, 4.913], [3.904, -0.049, 1.035], [3.922, 1.383, 2.95], [5.901, 2.731, 2.988], [6.002, 4.146, 1.127], [3.787, 0.056, 4.907], [3.792, 1.312, 6.951], [5.898, 2.79, 6.904], [5.903, 4.236, 4.811], [3.884, 5.525, 1.025], [3.888, 7.05, 3.023], [5.902, 8.245, 2.864], [5.88, 9.687, 1.004], [3.927, 5.594, 4.893], [3.908, 7.026, 6.86], [5.9, 8.3, 7.029], [5.893, 9.716, 4.935]]}}, "second_layer": {"material": "Si0.40625Ge0.59375", "cell": "one special quasirandom structure of 32 atoms", "unstrained_a_by_Vegards_law_A": 5.561, "mean_strain_in_plane_percent": -0.36, "strain_along_growth_axis_percent": -0.04, "mean_tensile_stress_in_plane_GPa": -0.5, "mean_bond_lengths_A": {"Ge–Ge": 2.435, "Si–Ge": 2.392, "Si–Si": 2.36}, "band_gap_eV": {"HSE06": 0.989, "HSE06 with spin–orbit coupling": 0.925}, "HSE06_valleys_above_conduction_edge_eV": {"Δ": [0.05, 0.05, 0.0], "X": [0.18, 0.14, 0.1], "L": [0.36, 0.37, 0.35, 0.34], "Γ": [1.25]}, "splitting_of_top_two_valence_bands_from_its_parents_under_this_strain_eV": 0.031, "small_cells_own_highest_level_above_the_valence_edge_eV": -0.001, "structure_before_relaxing": {"cell_A": [[7.836, 0.0, 0.0], [0.0, 11.082, 0.0], [0.0, 0.0, 7.881]], "symbols": ["Si", "Si", "Ge", "Ge", "Si", "Ge", "Si", "Ge", "Ge", "Si", "Si", "Ge", "Ge", "Si", "Ge", "Si", "Ge", "Ge", "Ge", "Ge", "Si", "Ge", "Ge", "Si", "Ge", "Si", "Ge", "Ge", "Ge", "Ge", "Si", "Si"], "positions_A": [[0.0, 0.0, 0.985], [0.0, 1.385, 2.956], [1.959, 2.77, 2.956], [1.959, 4.156, 0.985], [0.0, 0.0, 4.926], [0.0, 1.385, 6.896], [1.959, 2.77, 6.896], [1.959, 4.156, 4.926], [0.0, 5.541, 0.985], [0.0, 6.926, 2.956], [1.959, 8.312, 2.956], [1.959, 9.697, 0.985], [0.0, 5.541, 4.926], [0.0, 6.926, 6.896], [1.959, 8.312, 6.896], [1.959, 9.697, 4.926], [3.918, 0.0, 0.985], [3.918, 1.385, 2.956], [5.877, 2.77, 2.956], [5.877, 4.156, 0.985], [3.918, 0.0, 4.926], [3.918, 1.385, 6.896], [5.877, 2.77, 6.896], [5.877, 4.156, 4.926], [3.918, 5.541, 0.985], [3.918, 6.926, 2.956], [5.877, 8.312, 2.956], [5.877, 9.697, 0.985], [3.918, 5.541, 4.926], [3.918, 6.926, 6.896], [5.877, 8.312, 6.896], [5.877, 9.697, 4.926]]}, "structure_after_relaxing": {"cell_A": [[7.836, 0.0, 0.0], [0.0, 11.082, 0.0], [0.0, 0.0, 7.862]], "symbols": ["Si", "Si", "Ge", "Ge", "Si", "Ge", "Si", "Ge", "Ge", "Si", "Si", "Ge", "Ge", "Si", "Ge", "Si", "Ge", "Ge", "Ge", "Ge", "Si", "Ge", "Ge", "Si", "Ge", "Si", "Ge", "Ge", "Ge", "Ge", "Si", "Si"], "positions_A": [[-0.0, 0.014, 1.008], [-0.008, 1.328, 2.959], [1.925, 2.731, 2.955], [1.95, 4.139, 0.96], [0.004, -0.032, 4.889], [0.026, 1.351, 6.868], [1.953, 2.759, 6.871], [1.945, 4.143, 4.936], [0.004, 5.606, 0.979], [0.024, 6.953, 2.964], [1.955, 8.303, 2.984], [1.926, 9.683, 1.018], [-0.023, 5.571, 4.916], [-0.027, 6.959, 6.863], [1.926, 8.331, 6.845], [1.952, 9.705, 4.882], [3.919, -0.01, 0.979], [3.927, 1.351, 2.986], [5.913, 2.755, 2.982], [5.885, 4.163, 0.994], [3.915, -0.058, 4.917], [3.892, 1.373, 6.84], [5.882, 2.783, 6.845], [5.889, 4.167, 4.902], [3.912, 5.576, 1.01], [3.893, 6.957, 2.96], [5.88, 8.307, 2.979], [5.912, 9.689, 0.961], [3.939, 5.54, 4.886], [3.948, 6.964, 6.867], [5.91, 8.336, 6.848], [5.886, 9.71, 4.933]]}}, "superlattice_before_relaxing": {"cell_A": [[7.836, 0.0, 0.0], [0.0, 11.082, 0.0], [0.0, 0.0, 31.548]], "symbols": ["Si", "Si", "Ge", "Si", "Si", "Ge", "Si", "Ge", "Si", "Si", "Si", "Si", "Si", "Ge", "Si", "Si", "Si", "Si", "Si", "Si", "Si", "Ge", "Sn", "Si", "Sn", "Si", "Si", "Si", "Ge", "Ge", "Si", "Sn", "Si", "Si", "Ge", "Si", "Si", "Ge", "Si", "Ge", "Si", "Si", "Si", "Si", "Si", "Ge", "Si", "Si", "Si", "Si", "Si", "Si", "Si", "Ge", "Sn", "Si", "Sn", "Si", "Si", "Si", "Ge", "Ge", "Si", "Sn", "Si", "Si", "Ge", "Ge", "Si", "Ge", "Si", "Ge", "Ge", "Si", "Si", "Ge", "Ge", "Si", "Ge", "Si", "Ge", "Ge", "Ge", "Ge", "Si", "Ge", "Ge", "Si", "Ge", "Si", "Ge", "Ge", "Ge", "Ge", "Si", "Si", "Si", "Si", "Ge", "Ge", "Si", "Ge", "Si", "Ge", "Ge", "Si", "Si", "Ge", "Ge", "Si", "Ge", "Si", "Ge", "Ge", "Ge", "Ge", "Si", "Ge", "Ge", "Si", "Ge", "Si", "Ge", "Ge", "Ge", "Ge", "Si", "Si"], "positions_A": [[0.012, 11.027, 1.036], [7.831, 1.351, 2.965], [1.936, 2.735, 2.933], [1.839, 4.067, 0.971], [0.131, 0.051, 4.903], [0.119, 1.268, 6.935], [1.927, 2.774, 6.947], [1.929, 4.154, 4.951], [0.038, 5.532, 1.036], [0.041, 6.928, 2.947], [1.94, 8.345, 2.978], [1.955, 9.676, 1.021], [7.827, 5.585, 4.899], [0.011, 6.905, 6.946], [1.937, 8.388, 6.912], [1.942, 9.698, 4.913], [3.904, 11.033, 1.035], [3.922, 1.383, 2.95], [5.901, 2.731, 2.988], [6.002, 4.146, 1.127], [3.787, 0.056, 4.907], [3.792, 1.312, 6.951], [5.898, 2.79, 6.904], [5.903, 4.236, 4.811], [3.884, 5.525, 1.025], [3.888, 7.05, 3.023], [5.902, 8.245, 2.864], [5.88, 9.687, 1.004], [3.927, 5.594, 4.893], [3.908, 7.026, 6.86], [5.9, 8.3, 7.029], [5.893, 9.716, 4.935], [0.012, 11.027, 8.948], [7.831, 1.351, 10.877], [1.936, 2.735, 10.845], [1.839, 4.067, 8.883], [0.131, 0.051, 12.815], [0.119, 1.268, 14.847], [1.927, 2.774, 14.86], [1.929, 4.154, 12.864], [0.038, 5.532, 8.949], [0.041, 6.928, 10.859], [1.94, 8.345, 10.891], [1.955, 9.676, 8.933], [7.827, 5.585, 12.811], [0.011, 6.905, 14.858], [1.937, 8.388, 14.825], [1.942, 9.698, 12.826], [3.904, 11.033, 8.947], [3.922, 1.383, 10.862], [5.901, 2.731, 10.9], [6.002, 4.146, 9.04], [3.787, 0.056, 12.82], [3.792, 1.312, 14.864], [5.898, 2.79, 14.817], [5.903, 4.236, 12.723], [3.884, 5.525, 8.937], [3.888, 7.05, 10.936], [5.902, 8.245, 10.776], [5.88, 9.687, 8.917], [3.927, 5.594, 12.806], [3.908, 7.026, 14.772], [5.9, 8.3, 14.941], [5.893, 9.716, 12.847], [7.836, 0.014, 16.832], [7.829, 1.328, 18.784], [1.925, 2.731, 18.78], [1.95, 4.139, 16.785], [0.004, 11.05, 20.714], [0.026, 1.351, 22.693], [1.953, 2.759, 22.696], [1.945, 4.143, 20.761], [0.004, 5.606, 16.804], [0.024, 6.953, 18.789], [1.955, 8.303, 18.808], [1.926, 9.683, 16.843], [7.813, 5.571, 20.741], [7.809, 6.959, 22.688], [1.926, 8.331, 22.67], [1.952, 9.705, 20.707], [3.919, 11.072, 16.804], [3.927, 1.351, 18.811], [5.913, 2.755, 18.807], [5.885, 4.163, 16.819], [3.915, 11.024, 20.742], [3.892, 1.373, 22.664], [5.882, 2.783, 22.67], [5.889, 4.167, 20.727], [3.912, 5.576, 16.835], [3.893, 6.957, 18.785], [5.88, 8.307, 18.804], [5.912, 9.689, 16.785], [3.939, 5.54, 20.711], [3.948, 6.964, 22.692], [5.91, 8.336, 22.673], [5.886, 9.71, 20.758], [7.836, 0.014, 24.694], [7.829, 1.328, 26.646], [1.925, 2.731, 26.642], [1.95, 4.139, 24.646], [0.004, 11.05, 28.576], [0.026, 1.351, 30.555], [1.953, 2.759, 30.557], [1.945, 4.143, 28.622], [0.004, 5.606, 24.666], [0.024, 6.953, 26.65], [1.955, 8.303, 26.67], [1.926, 9.683, 24.704], [7.813, 5.571, 28.603], [7.809, 6.959, 30.549], [1.926, 8.331, 30.531], [1.952, 9.705, 28.568], [3.919, 11.072, 24.665], [3.927, 1.351, 26.673], [5.913, 2.755, 26.669], [5.885, 4.163, 24.681], [3.915, 11.024, 28.603], [3.892, 1.373, 30.526], [5.882, 2.783, 30.532], [5.889, 4.167, 28.588], [3.912, 5.576, 24.696], [3.893, 6.957, 26.647], [5.88, 8.307, 26.665], [5.912, 9.689, 24.647], [3.939, 5.54, 28.572], [3.948, 6.964, 30.553], [5.91, 8.336, 30.535], [5.886, 9.71, 28.62]]}, "superlattice_after_relaxing": {"cell_A": [[7.836, 0.0, 0.0], [0.0, 11.082, 0.0], [0.0, 0.0, 31.548]], "symbols": ["Si", "Si", "Ge", "Si", "Si", "Ge", "Si", "Ge", "Si", "Si", "Si", "Si", "Si", "Ge", "Si", "Si", "Si", "Si", "Si", "Si", "Si", "Ge", "Sn", "Si", "Sn", "Si", "Si", "Si", "Ge", "Ge", "Si", "Sn", "Si", "Si", "Ge", "Si", "Si", "Ge", "Si", "Ge", "Si", "Si", "Si", "Si", "Si", "Ge", "Si", "Si", "Si", "Si", "Si", "Si", "Si", "Ge", "Sn", "Si", "Sn", "Si", "Si", "Si", "Ge", "Ge", "Si", "Sn", "Si", "Si", "Ge", "Ge", "Si", "Ge", "Si", "Ge", "Ge", "Si", "Si", "Ge", "Ge", "Si", "Ge", "Si", "Ge", "Ge", "Ge", "Ge", "Si", "Ge", "Ge", "Si", "Ge", "Si", "Ge", "Ge", "Ge", "Ge", "Si", "Si", "Si", "Si", "Ge", "Ge", "Si", "Ge", "Si", "Ge", "Ge", "Si", "Si", "Ge", "Ge", "Si", "Ge", "Si", "Ge", "Ge", "Ge", "Ge", "Si", "Ge", "Ge", "Si", "Ge", "Si", "Ge", "Ge", "Ge", "Ge", "Si", "Si"], "positions_A": [[-0.012, 11.057, 1.039], [7.831, 1.366, 2.965], [1.932, 2.76, 2.911], [1.831, 4.08, 0.934], [0.134, 0.045, 4.887], [0.116, 1.265, 6.918], [1.923, 2.776, 6.926], [1.926, 4.16, 4.936], [-0.003, 5.525, 0.99], [0.028, 6.911, 2.916], [1.933, 8.337, 2.955], [1.953, 9.734, 1.051], [7.826, 5.59, 4.877], [0.008, 6.909, 6.918], [1.936, 8.384, 6.896], [1.94, 9.682, 4.897], [3.928, 11.055, 1.061], [3.92, 1.401, 2.956], [5.902, 2.736, 2.954], [6.0, 4.058, 1.016], [3.778, 0.054, 4.889], [3.787, 1.312, 6.925], [5.894, 2.791, 6.859], [5.902, 4.249, 4.769], [3.916, 5.501, 0.972], [3.885, 7.031, 2.982], [5.896, 8.231, 2.826], [5.881, 9.693, 0.981], [3.923, 5.6, 4.876], [3.908, 7.024, 6.854], [5.898, 8.304, 7.0], [5.887, 9.716, 4.895], [0.011, 11.023, 8.932], [7.83, 1.333, 10.869], [1.932, 2.724, 10.813], [1.836, 4.069, 8.861], [0.13, 0.056, 12.833], [0.135, 1.326, 14.848], [1.952, 2.826, 14.821], [1.929, 4.162, 12.814], [0.035, 5.534, 8.915], [0.037, 6.934, 10.818], [1.937, 8.347, 10.862], [1.956, 9.675, 8.907], [7.824, 5.577, 12.75], [0.018, 6.914, 14.768], [1.952, 8.344, 14.759], [1.949, 9.698, 12.794], [3.904, 11.031, 8.911], [3.924, 1.382, 10.81], [5.906, 2.721, 10.858], [6.004, 4.141, 9.002], [3.786, 0.058, 12.756], [3.785, 1.347, 14.761], [5.886, 2.818, 14.783], [5.907, 4.229, 12.672], [3.886, 5.526, 8.945], [3.891, 7.059, 10.95], [5.903, 8.257, 10.758], [5.878, 9.688, 8.89], [3.934, 5.583, 12.818], [3.902, 6.94, 14.856], [5.887, 8.247, 14.916], [5.884, 9.713, 12.847], [7.866, -0.016, 16.832], [7.832, 1.312, 18.785], [1.929, 2.706, 18.8], [1.958, 4.127, 16.823], [0.001, 11.057, 20.731], [0.027, 1.352, 22.712], [1.954, 2.76, 22.717], [1.948, 4.138, 20.775], [0.042, 5.612, 16.85], [0.033, 6.972, 18.82], [1.957, 8.314, 18.835], [1.926, 9.618, 16.812], [7.812, 5.567, 20.76], [7.81, 6.956, 22.712], [1.926, 8.335, 22.686], [1.952, 9.723, 20.725], [3.894, 11.047, 16.773], [3.931, 1.33, 18.8], [5.915, 2.747, 18.837], [5.882, 4.249, 16.925], [3.922, 11.028, 20.759], [3.893, 1.374, 22.691], [5.884, 2.783, 22.712], [5.892, 4.153, 20.763], [3.879, 5.602, 16.889], [3.888, 6.977, 18.827], [5.882, 8.323, 18.839], [5.914, 9.687, 16.809], [3.945, 5.534, 20.727], [3.95, 6.965, 22.699], [5.914, 8.336, 22.701], [5.89, 9.714, 20.794], [7.837, 0.017, 24.713], [7.831, 1.343, 26.657], [1.927, 2.742, 26.673], [1.952, 4.139, 24.668], [0.005, 11.045, 28.562], [0.017, 1.294, 30.558], [1.931, 2.713, 30.596], [1.947, 4.136, 28.673], [0.006, 5.607, 24.699], [0.026, 6.947, 26.691], [1.957, 8.297, 26.701], [1.924, 9.681, 24.732], [7.816, 5.579, 28.66], [7.802, 6.948, 30.635], [1.91, 8.374, 30.602], [1.943, 9.703, 28.601], [3.92, 11.073, 24.702], [3.925, 1.352, 26.722], [5.912, 2.764, 26.711], [5.884, 4.166, 24.717], [3.915, 11.021, 28.659], [3.897, 1.338, 30.623], [5.9, 2.753, 30.573], [5.89, 4.168, 28.64], [3.912, 5.577, 24.695], [3.89, 6.947, 26.639], [5.877, 8.298, 26.688], [5.915, 9.687, 24.676], [3.938, 5.547, 28.563], [3.956, 7.052, 30.47], [5.928, 8.388, 30.564], [5.896, 9.716, 28.627]]}, "run_times": ["r²SCAN+rVV10 relaxation of a strained layer in VASP, 2 runs (32 atoms): 1,585 to 1,846 s each on 16 vCPUs (AMD EPYC).", "r²SCAN and HSE06 levels of a strained layer in VASP, 2 runs (32 atoms): 1,223 to 2,795 s each on 16 vCPUs (AMD EPYC).", "r²SCAN levels of a strained layer, without and with spin–orbit coupling, in VASP, 2 runs (32 atoms): 649 to 741 s each on 16 vCPUs (AMD EPYC).", "r²SCAN relaxation of the superlattice in VASP (128 atoms): 4,768 s on 60 vCPUs (AMD EPYC)."]}